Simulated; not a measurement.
{"formula": "Sr4MnPdO8", "space_group": "Cmmm", "property": "magnetocrystalline anisotropy and orbital moments", "method": {"name": "r²SCAN with spin–orbit coupling, by second variation with a local stand-in for r²SCAN's exchange–correlation kernel in the spins' response", "program": "dft", "known_error": "On 20 ferromagnetic metals in our tests, given their measured structures and orders, it had the measured easy direction for 15 and the anisotropy constant within a factor of two for 10, but another order can reverse its sign."}, "notes": ["These values belong to the calculated collinear order, which may well not be the real one, and another order would have others.", "The finest k-mesh has 2,400 points, with 109 empty bands and a smearing of 0.1 eV.", "An element's sites are numbered as they come in the structure.", "The remaining notes are on the crystal's structure and ground state.", "r²SCAN+U can choose the wrong magnetic order, or give one to a crystal that really has none."], "caution": "The crystal's structure or ground state is in some doubt; see the notes after the results.", "values": {"anisotropy_constant_MJ_per_m3": null}, "structure": {"cell": {"a": 5.466, "b": 12.489, "c": 5.468}, "sites": [["Sr", "4i", 0, 0.3557, 0], ["Sr", "4j", 0, 0.1428, 0.5], ["Mn", "2a", 0, 0, 0], ["Pd", "2c", 0.5, 0, 0.5], ["O", "4i", 0, 0.1554, 0], ["O", "4j", 0, 0.3379, 0.5], ["O", "8o", 0.2445, 0, 0.2439]], "relaxed_in": "r²SCAN+U (U = 1.7 eV on Mn)", "starting_structure": "a calculated one, made by putting other elements into a structure from the Materials Project or the Crystallography Open Database and relaxing it with the learned potential PET-OMat"}, "ground_state": {"method": "r²SCAN+U", "program": "dft", "energy_above_hull_meV_per_atom": 22, "magnetic_order": "ferromagnetic", "kind_of_order_is_decided_in_this_method": false}, "notes_on_the_results": {"notes": ["None of the figures below is given as a value, since it is an oxide or a halide that comes out as a metal, which is often false and then spoils the anisotropy.", "Spin–orbit coupling is added to the collinear state by second variation. In r²SCAN the spin moments within atomic spheres are Mn 2.48, Pd 0.07, O3 0.04 μB. This calculation leaves out the U, so its moments and gap differ from the ground state's. The net spin moment gives μ₀M = 0.19 T.", "The easiest direction comes out as b. Spins along c cost 0.129 meV per magnetic atom more, and along a, the hardest, 0.141. The barrier between the first two is K = 0.111 MJ/m³, to within about 0.041 from the k-points and their smearing.", "Orbital moments within atomic spheres, in second variation, with the spins along b and then along c, and positive where parallel to the atom's spin: Mn −0.004 and −0.008; Pd −0.003 and −0.006 μB.", "The remaining notes are on the crystal's structure and ground state.", "The magnetic order is undecided, since the lowest states are too close to rank with confidence.", "The crystal comes out as a metal with its U, which suits insulators: a U favours moments, and an order of charges or orbitals that would open a gap can be missed."]}, "run_times": {"this_property": ["r²SCAN single point with force-theorem magnetic anisotropy, 2 runs (14 atoms, 300 k-points, spin-polarised): 41 s and 2.3 min (2,400-point k-mesh for the non-self-consistent bands) on 16 vCPUs (AMD EPYC).", "pymatgen, Ewald sums of magnetic dipoles: 1 s on 4 vCPUs (AMD EPYC).", "Together these used 48 vCPU-minutes."]}}